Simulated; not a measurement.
{"formula": "CsKBr2F2", "space_group": "I4mm", "property": "orbital make-up of the electronic states", "method": {"name": "r²SCAN+rVV10, with Löwdin's projections of the states", "program": "our DFT code", "known_error": "In our tests on 61 crystals, our DFT code and VASP agreed within 0.05 eV on a centre and 1 point on a share nine times in ten, but another choice of orbitals often changes a share by 10 to 60% of itself, and typically moves a centre by 0.1 eV, or by 0.3 for an early metal's d and 0.7 for a metal's p."}, "notes": ["Our DFT code projects the states on free atoms' orbitals, made orthogonal by Löwdin's method, and our own script averages over energy, so counts and shares are approximate.", "A shell's centre is the mean energy of the middle 80% of its filled states, over all its element's atoms, and its marks are the means around their 10% and 90% points. Its count includes its share of the bonds, so a formally empty shell has one too.", "What a shell has below the lowest energy that is counted, as in the 2s bands of N, O and F, is left out, so its count can be short.", "Energies are from the valence-band top, and states are counted down to −12 eV, or −17 for Cs 5p and K 3p. A shell may have gaps between its marks, so its centre is a mean and needn't be a level. Weight in a distant band can pull a mark far out, and the centre too.", "The shares of the highest filled and the lowest empty state are means over any states that are degenerate with them. Those within 0.3 eV can differ, since a flatter band nearby can outweigh that state.", "The rest of the states lies in shells that aren't named, such as most elements' outer s, or in no orbital, as between the atoms. Most metals' empty p shells aren't projected on, so their neighbours' counts and shares take in part of that weight.", "The empty d shell of Cs isn't projected on, so the other atoms' shares take in part of that weight.", "These states are calculated without spin–orbit coupling, which would split Br 4p and Cs 5p.", "The remaining notes are on the crystal's structure and ground state.", "The gap of a halide in r²SCAN+rVV10 is typically 25 to 35% too narrow, by our tests."], "structure": {"cell": {"a": 4.025, "c": 19.864}, "sites": [["Cs", "2a", 0, 0, 0], ["K", "2a", 0, 0, 0.3446], ["Br", "2a", 0, 0, 0.6166], ["Br", "2a", 0, 0, 0.7365], ["F", "2a", 0, 0, 0.4711], ["F", "2a", 0, 0, 0.8513]], "relaxed_in": "r²SCAN+rVV10", "starting_structure": "a calculated one from the Open Quantum Materials Database"}, "values": {"filled_shells": {"Cs 5p": {"electrons_per_atom": 5.9, "centre_eV": -5.8, "lower_mark_eV": -6.2, "upper_mark_eV": -4.3}, "K 3p": {"electrons_per_atom": 6.0, "centre_eV": -11.62, "lower_mark_eV": -11.7, "upper_mark_eV": -11.6}, "Br 4p": {"electrons_per_atom": 5.0, "centre_eV": -1.94, "lower_mark_eV": -4.4, "upper_mark_eV": -0.3}, "F 2p": {"electrons_per_atom": 5.8, "centre_eV": -1.75, "lower_mark_eV": -3.4, "upper_mark_eV": -0.9}}, "shares_within_0.3_eV_of_the_valence_band_top_percent": {"Br 4p": 95, "F 2p": 4, "the rest": 1}, "shares_within_0.3_eV_of_the_conduction_band_bottom_percent": {"Br 4p": 79, "F 2p": 11, "the rest": 10}, "shares_of_the_highest_filled_state_percent": {"Br 4p": 96, "F 2p": 4}, "shares_of_the_lowest_empty_state_percent": {"Br 4p": 73, "F 2p": 8, "the rest": 19}}, "ground_state": {"method": "r²SCAN+rVV10", "program": "our DFT code", "energy_above_hull_meV_per_atom": 35, "magnetic_order": "none"}, "notes_on_the_results": {"notes": ["The highest energy at which Cs 5p holds most of the states is −5.11 eV, and the next band begins 0.20 eV above that. The highest energy at which K 3p holds most of the states is −11.51 eV, and the next band begins 5.00 eV above that."]}, "run_times": {"this_property": ["Our DFT code, r²SCAN+rVV10 single point with density of states (6 atoms, 7×7×7 k-mesh, 14×14×14 k-mesh for the density of states): 62 s on 16 vCPUs (Intel Xeon)."]}}